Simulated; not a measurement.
{"formula": "Mn2F5", "space_group": "C2/c", "property": "band gap", "method": {"name": "HSE06, without phonons or spin–orbit coupling", "program": "dft", "known_error": "In our tests HSE06 left no gap in two magnets that are measured to have one of about 1 eV or more."}, "notes": ["The calculation keeps the crystal's symmetry, so it could miss a gap that needs orbitals or charges to order, or atoms to pair.", "The remaining notes are on the crystal's structure and ground state.", "r²SCAN+U can choose the wrong magnetic order, or give one to a crystal that really has none."], "caution": "The crystal's structure or ground state is in some doubt; see the notes after the results.", "structure": {"cell": {"a": 12.408, "b": 4.779, "c": 5.298, "beta": 98.05}, "sites": [["Mn", "8f", 0.123, 0.2219, 0.1005], ["F", "4e", 0, 0.9697, 0.25], ["F", "8f", 0.0966, 0.4424, 0.3951], ["F", "8f", 0.2056, 0.0646, 0.833]], "relaxed_in": "r²SCAN+U (U = 1.7 eV on Mn)", "starting_structure": "a calculated one from the Materials Project"}, "values": {"sizes_of_the_largest_moments_within_atomic_spheres_μB": {"Mn": 3.8}}, "ground_state": {"method": "r²SCAN+U", "program": "dft", "energy_above_hull_meV_per_atom": 47, "band_gap_eV": 0.0, "magnetic_order": "antiferromagnetic", "kind_of_order_is_decided_in_this_method": false}, "notes_on_the_results": {"notes": ["The bands touch, cross or nearly do, so any gap is under 0.05 eV.", "The band edges aren't followed once the gap has closed, so how far the bands overlap or have crossed is unknown.", "The remaining notes are on the crystal's structure and ground state.", "Started from a learned potential's guess instead, DFT relaxes the crystal into another form, with space group C2/c and 12.36 Å³ per atom, which is 14 meV per atom lower.", "The crystal lies 47 meV per atom above another structure of this formula, one from our own calculations in space group P-1.", "The magnetic order is undecided, since the lowest states are too close to rank with confidence.", "The crystal comes out as a metal with its U, which suits insulators: a U favours moments, and an order of charges or orbitals that would open a gap can be missed."]}, "run_times": {"this_property": ["HSE06 single point with band energies, 2 runs (28 atoms, 50 k-points, spin-polarised): 79 s (bands at 9 k-points) and 1.8 min (bands at 16 k-points) on 16 vCPUs (AMD EPYC).", "HSE06 single point with band energies (28 atoms, 50 k-points, bands at 9 k-points, spin-polarised): 70 s on 32 vCPUs (AMD EPYC).", "PBEsol+U single point, 2 runs (28 atoms, 9 k-points, spin-polarised): 7 to 8 s each on 4 vCPUs (AMD EPYC).", "PBEsol+U search for the lowest filling of the orbitals (28 atoms, 9 k-points, spin-polarised, light settings): 6 s on 4 vCPUs (AMD EPYC).", "Together these used 89 vCPU-minutes."]}}